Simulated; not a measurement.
{"formula": "BaZrSi2O7", "space_group": "C2", "property": "refractive index and optical absorption", "method": {"name": "r²SCAN by independent particles, moved to HSE06's gap, without excitons, local fields, phonons or spin–orbit coupling", "program": "dft", "known_error": "In our tests on 54 crystals with direct gaps over 1.2 eV, it missed the refractive index measured below the gap by 3% on average, while Abbe numbers were about a quarter too high, and absorption near the edge was often only half the measured."}, "notes": ["The onsets share the error of HSE06's gap. In our tests on 19 crystals other than halides to which it gave over 6 eV, HSE06 missed the measured gap, mostly an edge of absorption, by 0.65 eV on average, and was usually too narrow.", "Coordinates of k are in the reciprocal axes of the conventional cell.", "The remaining notes are on the crystal's structure and ground state.", "The gap in r²SCAN is typically 20 to 30% too narrow, by our tests."], "values": {"refractive_index_at_long_wavelengths": 1.77, "electronic_permittivity": 3.14, "refractive_index_at_589_nm": 1.79, "refractive_index_at_589_nm_by_polarisation": {"along c": 1.77, "along b": 1.8, "perpendicular to the bc plane": 1.81}, "birefringence_at_long_wavelengths": 0.04, "birefringence_at_589_nm": 0.041, "abbe_number": 51, "onset_of_direct_absorption_at_1_per_μm_eV": 6.3, "onset_above_band_gap_eV": 0.21, "onset_of_direct_absorption_at_10_per_μm_eV": 6.49, "direct_absorption_at_589_nm_per_μm": 0, "efficiency_of_an_ideal_solar_cell_0.5_μm_thick_by_direct_absorption_percent": 0.0}, "structure": {"cell": {"a": 7.192, "b": 8.848, "c": 4.718, "beta": 98.82}, "sites": [["Ba", "2a", 0, 0, 0], ["Zr", "2a", 0, 0.5931, 0], ["Si", "4c", 0.2066, 0.2704, 0.4312], ["O", "2b", 0, 0.2029, 0.5], ["O", "4c", 0.1481, 0.77, 0.2739], ["O", "4c", 0.164, 0.4287, 0.2533], ["O", "4c", 0.2117, 0.6449, 0.7721]], "relaxed_in": "r²SCAN", "starting_structure": "a calculated one from the Alexandria database"}, "ground_state": {"method": "r²SCAN", "program": "dft", "energy_above_hull_meV_per_atom": 76, "magnetic_order": "none"}, "notes_on_the_results": {"notes": ["Every transition is moved up by 1.20 eV, which makes the least direct gap 6.28 eV, as in HSE06. The band gap in HSE06 is 6.09 eV, and without phonons nothing is absorbed between the two.", "The transition across r²SCAN's least direct gap, at a point near k = (0, 0.58, 0), is weak: its Kane energy 2|p|²/m is 0.14 eV, as a mean over polarisations. The first transition at that point whose mean Kane energy is 1 eV or more lies 1.56 eV higher.", "The polarisations' onsets lie close together: their spread, from where one reaches 1 per μm to where all do, is 0.07 eV.", "Up to 13 eV, the mean ε₂, smoothed by 0.1 eV, has peaks of 2.7 at 7.8 eV, 3.2 at 10.6 eV and 3.9 at 11.6 eV.", "The remaining notes are on the crystal's structure and ground state.", "The crystal lies 76 meV per atom above another structure of this formula, one built by analogy with a form of SrZrSi₂O₇, in space group P2_1/c."]}, "run_times": {"this_property": ["HSE06 single point with band energies (11 atoms, 36 k-points, bands at 6 k-points): 9 s on 16 vCPUs (AMD EPYC).", "r²SCAN single point with independent-particle optics (11 atoms, 120 k-points, 60-point k-mesh for the optics, 79 bands, k·p interpolation between the k-points): 50 s on 4 vCPUs (Intel Xeon).", "r²SCAN single point with independent-particle optics (11 atoms, 120 k-points, 1 k-point for the optics, 31 empty bands): 25 s on 4 vCPUs (Intel Xeon).", "Together these used 7.4 vCPU-minutes."]}}